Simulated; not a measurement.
{"formula": "TlCr(SeO4)2", "space_group": "P-3", "property": "refractive index and optical absorption", "method": {"name": "r²SCAN by independent particles, moved to HSE06's gap, without excitons, local fields, phonons or spin–orbit coupling", "program": "dft", "known_error": "We have no test on magnets, and in our tests on 54 other crystals with direct gaps over 1.2 eV, it missed the refractive index measured below the gap by 3% on average."}, "notes": ["In a magnet one shift for all transitions is crude, and those within an ion's own shell, which colour many such crystals, are missing. If p, d or f levels of Tl form a band edge, spin–orbit coupling mixes them, which can brighten a weak or forbidden transition, though not one that parity forbids, and can shrink the spread between polarisations.", "The onsets share the error of HSE06's gap. In our tests on 44 magnetic insulators of 3d metals, HSE06 missed the measured gap, mostly an edge of absorption, by 0.7 eV on average, and was usually too wide.", "The remaining notes are on the crystal's structure and ground state.", "r²SCAN can choose the wrong magnetic order, or give one to a crystal that really has none."], "caution": "Some of these results are doubtful; see the notes after them.", "structure": {"cell": {"a": 4.945, "c": 8.528}, "sites": [["Tl", "1a", 0, 0, 0], ["Cr", "1b", 0, 0, 0.5], ["Se", "2d", "1/3", "2/3", 0.2998], ["O", "2d", "1/3", "2/3", 0.1097], ["O", "6g", 0.0323, 0.3342, 0.3616]], "relaxed_in": "r²SCAN", "starting_structure": "a calculated one, made by putting other elements into a structure from the Materials Project or the Crystallography Open Database and relaxing it with the learned potential PET-OMat"}, "values": {"refractive_index_at_long_wavelengths": 1.82, "electronic_permittivity": 3.32, "refractive_index_at_589_nm": 1.85, "birefringence_at_long_wavelengths": 0.006, "birefringence_at_589_nm": 0.008, "abbe_number": 40, "onset_of_direct_absorption_at_1_per_μm_eV": 5.0, "onset_above_band_gap_eV": 0.38, "onset_of_direct_absorption_at_10_per_μm_eV": 5.56, "direct_absorption_at_589_nm_per_μm": 0, "efficiency_of_an_ideal_solar_cell_0.5_μm_thick_by_direct_absorption_percent": 0.0}, "ground_state": {"method": "r²SCAN", "program": "dft", "energy_above_hull_meV_per_atom": 8, "magnetic_order": "antiferromagnetic", "kind_of_order_is_decided_in_this_method": false}, "notes_on_the_results": {"notes": ["Every transition is moved up by 1.84 eV, which makes the least direct gap 4.66 eV, as in HSE06. The band gap in HSE06 is 4.62 eV, and without phonons nothing is absorbed between the two.", "The transition across r²SCAN's least direct gap is forbidden or nearly so: its Kane energy 2|p|²/m is under 0.01 eV. The first transition at that point whose mean Kane energy is 1 eV or more lies 2.39 eV higher.", "Direct absorption that is under 1 per μm, but can still matter in a thick piece, begins at the least direct gap of 4.66 eV.", "Some polarisation reaches 1 per μm at 4.96 eV, and at 5.47 eV all of them do, a spread of 0.51 eV. By axis, it is first reached at 4.99 eV across c and 5.47 eV along c.", "Up to 12 eV, the mean ε₂, smoothed by 0.1 eV, has peaks of 0.79 at 5.7 eV, 4.6 at 7.7 eV, 3.5 at 9.6 eV and 3.6 at 11.4 eV.", "The order of its spins splits polarisations that the given structure makes alike, so the spread of the onsets is unsure, and the birefringence may owe something to that order.", "The remaining notes are on the crystal's structure and ground state.", "The magnetic order is undecided, since the lowest states are too close to rank with confidence.", "Without a U, the gap in r²SCAN of a compound with moments on an open d shell can be several times too narrow."]}, "run_times": {"this_property": ["HSE06 single point with band energies (24 atoms, 45 k-points, bands at 8 k-points, spin-polarised): 2.4 min on 32 vCPUs (Intel Xeon).", "r²SCAN single point with independent-particle optics (24 atoms, 144 k-points, 193 bands, k·p interpolation between the k-points, spin-polarised): 5.2 min on 16 vCPUs (Intel Xeon).", "r²SCAN single point with independent-particle optics (24 atoms, 144 k-points, 1 k-point for the optics, 49 empty bands, spin-polarised): 63 s on 16 vCPUs (Intel Xeon).", "Together these used 3.0 vCPU-hours."]}}